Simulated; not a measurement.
{"formula": "Cd2ZnO3", "space_group": "Imm2", "property": "elastic stiffness", "method": {"name": "r²SCAN, from the stresses under strains of about 1% with the atoms relaxed, at 0 K", "program": "dft", "known_error": "In our tests of r²SCAN on semiconductors and insulators without moments, the bulk modulus was typically 6% from the measured one (167 crystals), and the shear modulus 4%, mostly too high (57)."}, "notes": ["The constants are the independent ones, in Voigt's notation, with x along a and y in the plane of a and b.", "The first three moduli are a polycrystal's, as Hill's means of Reuss's and Voigt's bounds, and they give the sound speeds and the Debye temperature. The hydrostatic bulk modulus is a single crystal's, in the limit of zero pressure. The minimum conductivity is Cahill's estimate of what vibrations alone would carry in the same solid fully disordered, at high temperature, and isn't the crystal's.", "An elastically stable crystal can still have unstable vibrations.", "The remaining notes are on the crystal's structure and ground state.", "The gap of an oxide of Zn, Cd, In or tetravalent Sn in r²SCAN is often half the real one."], "caution": "Some of these results are doubtful; see the notes after them.", "values": {"bulk_modulus_GPa": 119, "shear_modulus_GPa": 21.9, "young_modulus_GPa": 61.8, "poisson_ratio": 0.41, "elastically_stable": true, "elastic_constants_GPa": {"C11": 155, "C12": 81.2, "C13": 108, "C22": 170, "C23": 119, "C33": 135, "C44": 38.0, "C55": 34.3, "C66": 9.1}, "density_g_per_cm3": 6.4, "hydrostatic_bulk_modulus_GPa": 119, "bulk_modulus_bounds_GPa": [119, 120], "shear_modulus_bounds_GPa": [17.3, 26.4], "universal_anisotropy_index": 2.7, "bulk_over_shear_modulus": 5.46, "young_moduli_along_x_y_z_GPa": [66.5, 62.4, 29.6], "linear_compressibilities_along_x_y_z_per_TPa": [3.44, 2.54, 2.42], "longitudinal_sound_speed_km_per_s": 4.81, "transverse_sound_speed_km_per_s": 1.85, "mean_sound_speed_km_per_s": 2.1, "debye_temperature_K": 255, "minimum_lattice_thermal_conductivity_W_per_m_K": 0.79}, "structure": {"cell": {"a": 3.42, "b": 10.414, "c": 4.924}, "sites": [["Cd", "4d", 0, 0.3369, 0], ["Zn", "2a", 0, 0, 0.0044], ["O", "2b", 0, 0.5, 0.7157], ["O", "4d", 0, 0.1548, 0.7773]], "relaxed_in": "r²SCAN", "starting_structure": "a calculated one from the Alexandria database"}, "ground_state": {"method": "r²SCAN", "program": "dft", "energy_above_hull_meV_per_atom": 77, "magnetic_order": "none"}, "notes_on_the_results": {"notes": ["The crystal is so anisotropic that its polycrystal's shear modulus, and what follows from that, is only a rough guide."]}, "run_times": {"this_property": ["r²SCAN relaxation in a fixed cell for the elastic constants, 6 runs (6 atoms, 20×20×20 k-mesh): from 3.2 min (4 steps) to 5.3 min (6 steps) on 16 vCPUs (AMD EPYC), summing to 27 min."]}}